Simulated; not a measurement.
{"formula": "Cu2SiS3", "space_group": "Cmc2_1", "property": "relaxed structure and formation energy", "method": {"name": "r²SCAN", "program": "dft", "known_error": "On compounds other than oxides and halides in our tests, it missed measured formation enthalpies by 0.06 eV per atom and volumes by 1.6% on average. Its competing phases and elements may have used one too. Put on one zero, their energies agreed within 0.13 meV per atom in nine of ten, but about one magnetic run in fifty ended in another state."}, "notes": ["A learned potential took the relaxation's first steps, and DFT finished it. No distortion of lower symmetry was looked for, except any that an order of spins or orbitals brings, so the crystal may be unstable against one.", "The hull is built from a list of measured and predicted phases of these elements, in the same method. Most of those were relaxed by a learned potential and then loosely by DFT, which in a few left the potential's cell as it was.", "In our tests the cohesive energies of 22 transition metals missed by 0.4 eV per atom on average, and a compound carries its elements' errors in proportion.", "A label such as S1 counts that element's sites, in the structure's order.", "The formation energy is relative to fcc Cu, diamond Si and orthorhombic S₈.", "r²SCAN puts Cu's and Ag's filled d levels too high, so such a compound's gap is typically 0.6 to 1.1 eV too narrow, and can close."], "caution": "Some of these results are doubtful; see the notes after them.", "structure": {"cell": {"a": 10.912, "b": 6.351, "c": 6.043}, "sites": [["Cu", "8b", 0.1614, 0.1638, 0], ["Si", "4a", 0, 0.3309, 0.471], ["S", "4a", 0, 0.3448, 0.8429], ["S", "8b", 0.1616, 0.177, 0.375]], "relaxed_in": "r²SCAN", "before_relaxation": {"source": "a calculated one from the Materials Project", "space_group": "Cmc2_1", "cell": {"a": 11, "b": 6.403, "c": 6.089}, "sites": [["Cu", "8b", 0.161, 0.1626, 0], ["Si", "4a", 0, 0.3315, 0.4698], ["S", "4a", 0, 0.3442, 0.842], ["S", "8b", 0.1619, 0.1778, 0.3749]]}}, "values": {"formation_energy_eV_per_atom": -0.548, "energy_above_hull_meV_per_atom": 8, "cohesive_energy_eV_per_atom": 4.1, "band_gap_eV": 1.54, "gap_is_direct": false, "least_direct_gap_eV": 1.75, "density_g_per_cm3": 3.99, "volume_Å3_per_atom": 17.45, "magnetic_order": "none", "dimensions_of_bonding": 3, "is_polar": true, "nearest_neighbours_Å": {"Si–S": 2.1, "Cu–S": 2.27}, "neighbours": {"Cu": "4 S (1 at 2.27, 1 at 2.29 and 2 at 2.31 Å) [CuS₄ tetrahedron, angles 107 to 113°]", "Si": "4 S (2 at 2.10, 1 at 2.20 and 1 at 2.25 Å) [SiS₄ tetrahedron, angles 107 to 114°]", "S1": "2 Si at 2.20 and 2.25 Å and 2 Cu at 2.31 Å", "S2": "1 Si at 2.10 Å and 3 Cu (1 at 2.27, 1 at 2.29 and 1 at 2.31 Å)"}, "shortest_distances_of_other_pairs_Å": {"Cu–Si": 3.51, "Cu–Cu": 3.52, "Si–Si": 3.71}, "lowest_mixture_of_other_formulas": [{"formula": "Cu5Si2S7", "space_group": "C2", "share_of_atoms": 0.849, "formation_energy_eV_per_atom": -0.55, "structure_is_by_analogy": true}, {"formula": "SiS2", "space_group": "Ibam", "share_of_atoms": 0.114, "formation_energy_eV_per_atom": -0.759, "structure_is_from": "the Materials Project"}, {"formula": "Cu4Si", "space_group": "P2_13", "share_of_atoms": 0.038, "formation_energy_eV_per_atom": -0.081, "structure_is_from": "our own calculations"}], "energy_above_that_mixture_meV_per_atom": 8}, "measured": ["Measured on Cu2SiS3 (Cc): band gap 2.56 eV (powder).", "Measured on Cu2SiS3 (phase not stated): band gap 2.56 eV.", "Measured: density 3.81 g/cm³ (high-temperature form)."], "notes_on_the_results": {"notes": ["Through its 4 S, Cu shares corners with 7 Cu (Cu–S–Cu 99 to 110°) and 5 Si. Through its 4 S, Si shares corners with 10 Cu and 2 Si (Si–S–Si 113°).", "The Cu₅Si₂S₇ in the mixture lies 8 meV per atom below a measured form, which is in space group Cc (COD 2107232).", "Another structure of this formula, one from the Materials Project in space group Cc, lies 2 meV per atom below the crystal, which counts as a tie, and has nearly the same volume.", "The relaxed crystal is itself among the listed phases, one from the Materials Project, and the Materials Project or the COD lists a sample in its space group.", "No moments survive from a start with parallel spins.", "The band gap is indirect, from a point near k = (1, 0.29, 0.04) to a point near k = (1, 0.31, 0.3). At their nearest, the two edges' k-points lie 0.27 Å⁻¹ apart. The least direct gap lies at a point near k = (1, 0.29, 0.21). Here k is in the reciprocal axes of the conventional cell."]}, "run_times": {"relaxation_and_ground_state": ["r²SCAN single point, 2 runs (12 atoms): 11 s (180 k-points) and 20 s (48 k-points, spin-polarised) on 4 vCPUs.", "r²SCAN relaxation (12 atoms, 48 k-points, 5 steps): 9 s on 4 vCPUs (AMD EPYC).", "r²SCAN single point with band energies, 3 runs (12 atoms, 48 k-points): from 10 s (bands at 11 k-points) to 19 s (bands at 60 k-points) on 4 vCPUs, summing to 40 s.", "Together these used 5.3 vCPU-minutes."]}}